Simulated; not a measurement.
{"formula": "SrTe", "space_group": "Fm-3m", "property": "relaxed structure and ground state", "method": {"name": "r²SCAN0", "program": "dft", "in_general": "The crystal is relaxed with density functional theory in a plane-wave PAW code, using r²SCAN0, a hybrid of r²SCAN with a quarter of exact exchange, with spin. DFT starts from a learned potential's guess (PET-MAD or PET-OMat) where that lies near the starting structure, and from the starting structure too where the guess goes far. A few collinear magnetic orders are tried wherever a moment survives, and the relaxation keeps the starting symmetry unless such an order lowers it. All this is at 0 K, for perfectly ordered crystals, without zero-point energy, spin–orbit coupling, a Hubbard U or long-range dispersion forces. Here r²SCAN relaxes each crystal first and searches its magnetic orders. r²SCAN0 then relaxes it again on a coarser k-mesh, and its energy is corrected to the usual mesh by the change that r²SCAN shows between the two. In HSE06, where we tested it, that leaves an error of about 2 meV per atom in an insulator, and up to 20 in a metal. Where both functionals give a crystal no moments and a gap of over 0.15 eV, and r²SCAN shows that the coarser mesh displaces its structure, that is corrected in the same way.", "caveats": ["Spin–orbit coupling, which is left out, may narrow this gap. In our tests on 257 tellurides, pooled over methods from PBE and r²SCAN to hybrids and G₀W₀, it took 0.2 eV off the gap in the median, and up to 0.6."]}, "values": {"volume_Å3_per_atom": 37.51, "density_g_per_cm3": 4.76, "formation_energy_eV_per_atom": -2.156, "band_gap_eV": 3.38, "least_direct_gap_eV": 4.22, "magnetic_order": "none"}, "structure": {"cell": {"a": 6.695}, "sites": [["Sr", "4a", 0, 0, 0], ["Te", "4b", 0.5, 0.5, 0.5]], "relaxed_in": "r²SCAN0", "starting_structure": "a calculated one from the Materials Project", "before_relaxation": {"space_group": "Fm-3m", "cell": {"a": 6.712}, "sites": [["Sr", "4a", 0, 0, 0], ["Te", "4b", 0.5, 0.5, 0.5]]}}, "notes_on_the_results": {"notes": ["Relaxed SrTe: space group Fm-3m, 2 atoms in the primitive cell, 37.51 Å³ per atom, 4.76 g/cm³", "Neighbours: Sr has 6 Te at 3.35 Å [SrTe₆ octahedron]. Te has 6 Sr at 3.35 Å.", "Formation energy: −2.156 eV per atom, from fcc Sr (space group Fm-3m, ferromagnetic in the lowest state that our search found in r²SCAN0, unlike the real metal) and trigonal Te (space group P3_121).", "Magnetism: no moments.", "r²SCAN had relaxed the crystal to 37.70 Å³ per atom.", "Band gap (r²SCAN0): 3.38 eV, indirect, from Γ to X. The least direct gap is 4.22 eV, at X. Spin–orbit coupling, which is left out, may narrow this gap. In our tests on 257 tellurides, pooled over methods from PBE and r²SCAN to hybrids and G₀W₀, it took 0.2 eV off the gap in the median, and up to 0.6. On this structure r²SCAN's gap is 2.16 eV, and its least direct gap is 2.90 eV."]}, "run_times": {"this_calculation": ["r²SCAN single point, 3 runs (2 atoms): from 1 s (4×4×4 k-mesh) to 3 s (5×5×5 k-mesh, spin-polarised) on 4 vCPUs, summing to 6 s.", "r²SCAN relaxation, 2 runs (2 atoms): 4 s (5×5×5 k-mesh, 4 steps) and 5 s (8×8×8 k-mesh, 3 steps) on 4 vCPUs.", "r²SCAN0 relaxation (2 atoms, 4×4×4 k-mesh, 3 steps): 25 s on 16 vCPUs (AMD EPYC).", "r²SCAN single point with band energies, 3 runs (2 atoms, 5×5×5 k-mesh): from 1 s (bands at 6 k-points) to 2 s (bands at 12 k-points) on 4 vCPUs, summing to 5 s.", "r²SCAN0 single point with band energies (2 atoms, 5×5×5 k-mesh, bands at 1 k-point): 4 s on 16 vCPUs (AMD EPYC).", "Together these used 9.1 vCPU-minutes."]}}